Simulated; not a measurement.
{"formula": "MgCO3", "space_group": "R-3c", "property": "band gap under pressure", "method": {"name": "r²SCAN, from cells of slightly less and more volume with the shape and atoms relaxed, at 0 K", "program": "dft", "known_error": "In our tests of r²SCAN on nine mostly stiff crystals without moments, the gap's dE/d ln V was on average 1.0 eV from the measured one and its dE/dP 7 meV per GPa, though a soft crystal's error per GPa can be many times that."}, "notes": ["The remaining notes are on the crystal's structure and ground state.", "The gap in r²SCAN is typically 20 to 30% too narrow, by our tests."], "caution": "Some of these results are doubtful; see the notes after them.", "values": {"gap_slope_with_pressure_meV_per_GPa": 13.4, "gap_slope_with_log_volume_eV": -1.52, "least_direct_gap_slope_with_log_volume_eV": -0.07, "hydrostatic_bulk_modulus_GPa": 113}, "measured": ["The measured bulk modulus is 114.7 GPa, an adiabatic modulus, at room temperature, by Brillouin scattering, on a natural single crystal (Yang et al., Earth and Planetary Science Letters, 2014).", "Crystals usually soften as they warm, so a modulus that is measured at room temperature tends to lie below the true one at 0 K.", "Measured: bulk modulus 114 GPa (magnesite).", "Measured: bulk modulus 103 GPa (calcite structure, powder, 300 K, high-pressure synchrotron XRD).", "Measured: bulk modulus 107 GPa (calcite structure, powder, 300 K, high-pressure energy-dispersive XRD)."], "structure": {"cell": {"a": 4.636, "c": 14.949}, "sites": [["Mg", "6b", 0, 0, 0], ["C", "6a", 0, 0, 0.25], ["O", "18e", 0.277, 0, 0.25]], "relaxed_in": "r²SCAN", "starting_structure": "a measured one from the Crystallography Open Database"}, "ground_state": {"method": "r²SCAN", "program": "dft", "energy_above_hull_meV_per_atom": 0, "band_gap_eV": 5.82, "magnetic_order": "none"}, "notes_on_the_results": {"notes": ["With 2% less and more volume (steps of 0.02 in ln V), and the shape and atoms relaxed, the pressure changes by +2.37 and −2.17 GPa, which is a bulk modulus of 113 GPa. Each 1% of volume changes a by 0.23% and c by 0.53%.", "The r²SCAN gap changes by +29 meV when squeezed and by −32 meV when stretched, so dE/d ln V is −1.52 eV and dE/dP is 13.4 meV per GPa.", "The least direct gap changes by 0 meV when squeezed and by −3 meV when stretched, so its dE/d ln V is −0.07 eV and its dE/dP is 0.6 meV per GPa. The two sides differ, so that slope is rough.", "A slope of under 1 eV in the volume is within the method's error, so even its sign is unsure.", "The remaining notes are on the crystal's structure and ground state.", "Learned potentials relaxed some other structures of this formula and put them higher, and DFT didn't calculate them, so one may still be lower."]}, "run_times": {"this_property": ["r²SCAN relaxation in a fixed cell, 5 runs (10 atoms, 448 k-points): from 3 s (1 step) to 20 s (3 steps) on 16 vCPUs, summing to 40 s.", "r²SCAN single point with band energies, 3 runs (10 atoms, bands at 33 k-points): from 4 s (100 k-points) to 4 s (108 k-points) on 4 vCPUs (AMD EPYC), summing to 12 s.", "Together these used 11 vCPU-minutes."]}}